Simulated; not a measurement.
{"fragment": "cyclo[CH(O)CH2CH2CHCHCH]", "formula": "C6H8O", "face": "Ru(0001)", "about": "Part of a network of reactions for the thermal atomic layer deposition of Ru on itself. The slab was cut from the crystal at rev-vdW-DF2's lattice (a = 2.711, c = 4.276 Å), and is 6.4 Å thick, with its lowest 50% of atoms held. In rev-vdW-DF2's tests of this slab with Cl, CO and an adatom, a finer k-mesh than the energies' moved an energy of adsorption by up to 0.01 eV (0.5%), a wider cell (where the site was the same) by 0.01 eV (0.6%), and more held layers by 0.07 eV (3.3%), where the percentages are of those energies' mean size.", "method": "Plane-wave PAW DFT. rev-vdW-DF2 made the structures and vibrations, from starts that learned potentials proposed, and r²SCAN+rVV10, optB88-vdW and RPBE are single points on those structures. optB88-vdW is close kin to rev-vdW-DF2, so their agreement shows little, and RPBE has no dispersion, so it binds large fragments too weakly. A star marks what is adsorbed. Each fragment is alone in its cell on a clean face, where a film that grows is crowded and rough. Energies are electronic, with no zero-point energy unless they say so. The slab is Ru64, with its lowest 32 atoms held, in a cell of 1.02 nm² by 25 Å, with a dipole correction. Its k-mesh is 2×2 shifted for structures and 3×3 shifted for energies, which are extrapolated from a Gaussian smearing of 0.2 eV. Each energy had a search for lower electronic states. rev-vdW-DF2's also tested for a magnet, and the other methods have spin only where it found one. Free molecules and solids were relaxed in rev-vdW-DF2 too, in cells and meshes of their own, and each method has one cutoff for them and the slab. Atoms count as bonded within 1.22 times the sum of their covalent radii plus 0.1 Å, and hollows of different stacking aren't told apart. Wavenumbers are with the slab held still, so by the reduced mass the stretch of a bond to one of its atoms is too low, by up to about half where that atom is much the lighter.", "search": "The learned potential PET-MAD relaxed 112 starts, which were made by docking it at random sites. It then tried 96 changes to the lowest. Another learned potential relaxed 144 more starts. DFT relaxed 5 of the proposed structures.", "known_errors": ["Against 9 binding energies of H, O and small molecules on Ru, Rh and Ir, derived from measurements, the mean absolute error was 0.33 eV (29% of the mean size) in rev-vdW-DF2, 0.49 (43%) in r²SCAN+rVV10, 0.33 (29%) in optB88-vdW and 0.29 (25%) in RPBE. In rev-vdW-DF2, all of them were too strong. RPBE's error is mostly that of NH₃ and two alkanes, which it binds too weakly or not at all. In rev-vdW-DF2, 7 differences between them of over 0.2 eV (0.61 on average) were 25% off, and 100% had the right sign. So rev-vdW-DF2 missed our pass mark (0.2 eV and 25%, with differences under 50% off and 85% right in sign). Trends between faces are barely tested. No measured case had a halogen, a precursor or a large ligand, or was on Mo or a compound.", "A random 75 early fragments were searched again, about three times as hard and from another seed. In rev-vdW-DF2 that found a state over 0.1 eV lower (3% of a mean formation energy) in 6 of them, by at most 0.8 eV. The larger ones among them had had about 50 to 65 starts on PET-MAD, where later ones have 112."], "first_starts_that_became_something_else_on_PET-MAD": {"cyclo[C(O)CH2CH2CHCHCH]* + H*": 11, "cyclo[CCHCH(O)CH2CH2CH]* + H*": 7, "[CH]1[CH][CH]2[O][CH]2[CH2][CH2]1*": 6, "cyclo[CCH2CH2CH(O)CHCH]* + H*": 3, "others": 7}, "formation_energy_eV": {"reaction": "H2O(g) + 6 CH4(g) → cyclo[CH(O)CH2CH2CHCHCH]* + 9 H2(g)", "rev-vdW-DF2": 4.29, "r²SCAN+rVV10": 4.76, "optB88-vdW": 4.31, "RPBE": 7.05, "range": "2.76 eV, 54% of their mean size (0.47 eV without RPBE)", "signs": "agree"}, "in_rev-vdW-DF2": {"bonded": "O to 2 Ru; C to 1 Ru (×2); C to 2 Ru", "bonds_to_the_slab_Å": {"O1–Ru(s)": [2.11, 2.15], "C4–Ru(s)": [2.15], "C6–Ru(s)": [2.47, 2.54], "C8–Ru(s)": [2.19]}, "own_bonds_Å": {"O1–C2": 1.45, "C2–C4": 1.53, "C4–C6": 1.45, "C6–C8": 1.44, "C8–C10": 1.53, "C2–C13": 1.53, "C10–C13": 1.53}, "bader_charge_e": -0.75, "bader_charges_e": {"O1": -0.98, "C2": 0.47, "C4": -0.14, "C6": -0.15, "C8": -0.12, "C10": 0.03, "C13": 0.04}, "work_function_eV": {"clean": 5.3, "with_it": 4.34}, "d_band_centre_of_the_bonded_atoms_when_clean_eV": -1.46, "largest_move_of_a_slab_atom_Å": 0.06, "wavenumbers_cm-1": "84 98 135 186 233 271 327 342 405 466 514 570 610 713 767 790 796 848 879 896 920 990 1003 1035 1081 1113 1157 1169 1267 1268 1279 1298 1316 1340 1366 1402 1416 2743 2765 2917 2930 2957 2982 2995 3010", "poses_and_their_eV_above_it_on_the_structures_mesh": [["O to 2 Ru; C to 1 Ru (×2); C to 2 Ru", 0.0], ["O to 2 Ru; C to 1 Ru (×2); C to 2 Ru", 0.26], ["O to 2 Ru; C to 1 Ru (×2); C to 3 Ru", 0.26], ["O to 1 Ru; C to 1 Ru (×3); H to 1 Ru", 0.32]], "structure_Å": "O1 0.00 0.00 1.70; C2 -0.03 -1.03 2.71; H3 0.90 -0.90 3.29; C4 -0.04 -2.45 2.14; H5 0.77 -3.09 2.52; C6 -1.32 -3.11 2.02; H7 -1.31 -4.22 2.10; C8 -2.58 -2.46 2.25; H9 -3.39 -3.14 2.55; C10 -2.58 -1.11 2.95; H11 -2.82 -0.28 2.25; H12 -3.39 -1.09 3.70; C13 -1.24 -0.80 3.63; H14 -1.11 -1.47 4.50; H15 -1.22 0.23 4.00; Ru(s) -1.25 -0.10 0.00; Ru(s) 1.36 -0.12 0.04; Ru(s) 0.08 -2.49 -0.01; Ru(s) -2.68 -2.46 0.06"}, "run_times": ["a search for a fragment's poses with the learned potential PET-MAD (79 atoms): 417 s on 16 vCPUs (AMD EPYC).", "relaxations with a learned potential, and not DFT (79 atoms): 19 s on one shared H100.", "rev-vdW-DF2 relaxation of a slab, 6 runs (64 to 79 atoms): 29 to 166 s each on 16 vCPUs (AMD EPYC).", "rev-vdW-DF2 single point on a slab, with a search for lower electronic states, 3 runs (64 to 79 atoms): 18 to 444 s each on 16 vCPUs (AMD EPYC).", "r²SCAN+rVV10 single point on a slab, with a search for lower electronic states, 2 runs (64 to 79 atoms): 115 to 151 s each on 16 vCPUs (AMD EPYC).", "optB88-vdW single point on a slab, with a search for lower electronic states, 2 runs (64 to 79 atoms): 35 to 69 s each on 16 vCPUs (AMD EPYC).", "RPBE single point on a slab, with a search for lower electronic states, 2 runs (64 to 79 atoms): 31 to 65 s each on 16 vCPUs (AMD EPYC).", "rev-vdW-DF2 force constants of an adsorbate by finite differences in the DFT code, 3 runs (79 atoms): 478 to 527 s each on 16 vCPUs (AMD EPYC)."]}